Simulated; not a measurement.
{"formula": "Pb2Cu(OH)4Cl2", "space_group": "P4mm", "property": "relaxed structure and formation energy", "method": {"name": "r²SCAN+rVV10", "program": "dft", "known_error": "On layered crystals in our tests, it missed measured formation enthalpies by 0.08 eV per atom and volumes by 1.9% on average. Its competing phases and elements may have used any of our builds. Put on one zero, their energies agreed within 0.13 meV per atom in nine of ten, but about one magnetic run in fifty ended in another state."}, "notes": ["A learned potential took the relaxation's first steps, and DFT finished it. No distortion of lower symmetry was looked for, except any that an order of spins or orbitals brings, so the crystal may be unstable against one.", "The values with spin–orbit coupling rest on a further run, with no atom moved and the spins started along c. All the others leave it out. In our tests on four compounds of Pb, formation energies lay 0.12 eV per atom below measured enthalpies on average without the coupling, and 0.03 below with it.", "The hull is built from a list of measured and predicted phases of these elements, in the same method. Most of those were relaxed by a learned potential and then loosely by DFT, which in a few left the potential's cell as it was.", "In our tests the cohesive energies of 22 transition metals missed by 0.4 eV per atom on average, and a compound carries its elements' errors in proportion.", "Without spin–orbit coupling, which lowers free atoms of Tl, Pb, Bi and Po, the cohesive energy is too high.", "The formation energy leaves out zero-point energy, which matters with so much hydrogen.", "A label such as Cl1 counts that element's sites, in the structure's order.", "Our list of phases has no other structure of this formula, so none was compared.", "r²SCAN binds monovalent Cu in oxides too weakly against divalent Cu and the metal, by about 0.1 eV for each Cu atom in our test against measurement. So it makes Cu₂O unstable against CuO and Cu, though the real one is stable. r²SCAN binds monovalent Cu in halides too weakly against divalent Cu and the metal, by 0.3 to 0.5 eV for each Cu atom in our tests against measurement. So it makes the real CuCl, CuBr and CuI unstable, and halides with less Cu too stable.", "Its gap is called direct or indirect in the zone of the magnetic cell, which is twice as large as the crystal's primitive cell and folds its bands.", "Without a U, the gap in r²SCAN+rVV10 of a compound with moments on an open d shell can be several times too narrow.", "r²SCAN+rVV10 can choose the wrong magnetic order, or give one to a crystal that really has none."], "structure": {"cell": {"a": 5.838, "c": 5.455}, "sites": [["Pb", "2c", 0.5, 0, 0], ["Cu", "1a", 0, 0, 0.3008], ["O", "4d", 0.235, 0.235, 0.2415], ["H", "4d", 0.3, 0.3, 0.3902], ["Cl", "1a", 0, 0, 0.7623], ["Cl", "1b", 0.5, 0.5, 0.6938]], "relaxed_in": "r²SCAN+rVV10", "before_relaxation": {"source": "a measured one from the Crystallography Open Database", "space_group": "P4mm", "cell": {"a": 5.88, "c": 5.5}, "sites": [["Pb", "2c", 0.5, 0, 0], ["Cu", "1a", 0, 0, 0.2984], ["O", "4d", 0.2336, 0.2336, 0.2362], ["H", "4d", 0.291, 0.291, 0.3922], ["Cl", "1a", 0, 0, 0.7622], ["Cl", "1b", 0.5, 0.5, 0.6902]]}}, "values": {"formation_energy_eV_per_atom": -1.184, "energy_above_hull_meV_per_atom": 5, "cohesive_energy_eV_per_atom": 3.78, "band_gap_eV": 1.58, "gap_is_direct": true, "least_direct_gap_eV": 1.58, "density_g_per_cm3": 5.51, "volume_Å3_per_atom": 14.3, "magnetic_order": "antiferromagnetic", "kind_of_order_is_decided_in_this_method": true, "net_moment_μB_per_formula_unit": 0.0, "formation_energy_with_spin_orbit_eV_per_atom": -1.135, "band_gap_with_spin_orbit_eV": 1.55, "dimensions_of_bonding": 3, "is_polar": true, "nearest_neighbours_Å": {"O–H": 0.97, "Cu–O": 1.97, "H–Cl": 2.34, "Pb–O": 2.45, "Cu–Cl": 2.52}, "neighbours": {"Pb": "4 O at 2.45 Å, 4 Cl (2 at 3.19 and 2 at 3.36 Å) and 2 Cu at 3.35 Å", "Cu": "4 O at 1.97 Å and 2 Cl at 2.52 and 2.94 Å [CuO₄Cl₂ octahedron, uneven bonds, angles 81 to 99°]", "O": "1 H at 0.97 Å, 1 Cu at 1.97 Å and 2 Pb at 2.45 Å", "H": "1 O at 0.97 Å, facing 1 Cl at 2.34 Å (O–H···Cl 169°)", "Cl1": "2 Cu at 2.52 and 2.94 Å and 4 Pb at 3.19 Å", "Cl2": "4 H at 2.34 Å (bonded to other atoms) and 4 Pb at 3.36 Å"}, "lowest_mixture_of_other_formulas": [{"formula": "Pb(OH)Cl", "space_group": "C2/m", "share_of_atoms": 0.615, "formation_energy_eV_per_atom": -1.332, "structure_is_from": "the Materials Project"}, {"formula": "H2O", "space_group": "R-3", "share_of_atoms": 0.231, "formation_energy_eV_per_atom": -1.067, "structure_is_from": "the Materials Project"}, {"formula": "CuO", "space_group": "C2/c", "share_of_atoms": 0.154, "formation_energy_eV_per_atom": -0.803, "structure_is_from": "the Materials Project"}], "energy_above_that_mixture_meV_per_atom": 5}, "measured": ["Measured at an unlisted temperature: a = 5.880 Å and c = 5.500 Å (Cooper and Hawthorne, The Canadian Mineralogist 33, 1125, 1995; COD 9004395). The relaxed volume is 2.2% smaller. In the measured cell, the relaxed fractional coordinates put every atom within 0.08 Å of its measured place.", "The measured refractive index is 1.85, for visible light polarised along c (quoted by the Handbook of Mineralogy).", "The measured refractive index is 1.98, for visible light polarised in the basal plane (quoted by the Handbook of Mineralogy).", "Measured: density 5.42 g/cm³ (diaboleite, single crystal, microbalance).", "Measured: density 5.48 g/cm³ (diaboleite).", "Measured: volume 14.63 Å³/atom (diffraction)."], "notes_on_the_results": {"notes": ["Through its 4 O and 4 Cl, Pb shares faces with 4 Pb and 2 Cu, and corners with 4 Pb and 2 Cu. Through its 4 O and 2 Cl, Cu shares faces with 4 Pb, and corners with 4 Pb and 2 Cu (Cu–Cl–Cu 180°).", "The formation energy is relative to fcc Pb, fcc Cu, O₂ molecules, H₂ molecules and Cl₂ molecules.", "The relaxed crystal is itself among the listed phases, one from the Materials Project, and the Materials Project or the COD lists a sample in its space group."]}, "run_times": {"relaxation_and_ground_state": ["r²SCAN+rVV10 single point, 6 runs (13 atoms): from 8 s (96 k-points, light settings) to 20 s (108 k-points, spin-polarised, light settings) on 4 vCPUs (AMD EPYC), summing to 86 s.", "r²SCAN+rVV10 single point, 6 runs (spin-polarised): from 10 s (26 atoms, 75 k-points, light settings) to 11 s (26 atoms, 54 k-points, light settings) on 16 vCPUs (AMD EPYC), summing to 64 s.", "r²SCAN+rVV10 relaxation, 5 runs (spin-polarised): from 9 s (13 atoms, 96 k-points, 2 steps) to 22 s (26 atoms, 5×5×5 k-mesh, 4 steps) on 16 vCPUs (AMD EPYC), summing to 73 s.", "r²SCAN+rVV10 single point with band energies, 3 runs (26 atoms, spin-polarised): from 11 s (16 k-points, bands at 12 k-points) to 27 s (5×5×5 k-mesh, bands at 31 k-points) on 16 vCPUs (AMD EPYC), summing to 63 s.", "r²SCAN+rVV10+SOC single point with band energies (26 atoms, 16 k-points, bands at 12 k-points): 83 s on 16 vCPUs (AMD EPYC).", "Together these used 81 vCPU-minutes."]}}